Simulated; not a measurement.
{"formula": "K2Ni(CO3)2·4H2O", "space_group": "P2_1/c", "property": "phonon spectrum", "method": {"name": "harmonic phonons by finite displacements in r²SCAN+U+rVV10", "program": "The DFT code for the forces and phonopy 4.13 for the interpolation, with our own scripts for the force constants and sums", "known_error": "In our tests of r²SCAN on magnetic insulators, mostly with a U, the highest optical frequency at Γ, without any longitudinal shift, was typically 1% from the measured one and at worst 35% (17 crystals), and the entropy, which lacks the spins' part, up to 22% too low (4)."}, "notes": ["The force constants are from frozen waves at 8 distinct wavevectors, on a superlattice that is at least 12 Å across.", "The LO–TO splitting is from Born charges and ε∞ found by perturbation theory with PBEsol+U, on the crystal as relaxed in PBEsol+U, with a U of 6.2 eV on Ni, so the longitudinal modes and the highest frequency are less sure than the rest.", "The optical frequencies at Γ are without the shift of the longitudinal modes.", "The sums over the modes are given whether or not the crystal survives to each temperature, and leave out anharmonicity, thermal expansion and the spins' part.", "An instability between the calculated wavevectors could be missed, as could a weak one to a uniform strain.", "The Debye temperature is that of a Debye spectrum with the same mean frequency, and can lie far from the usual one, which rests on the sound waves.", "The dispersion's lines are in the reciprocal axes of the conventional cell, and run from Γ up to the wave that doubles the primitive cell. A point with * is interpolated, which is least sure for the lowest branches, and can make a real mode imaginary. At ζ = 0 the longitudinal modes have their shift for that direction. Only the lowest and the highest modes are listed, and … stands for the rest.", "Wavevectors q are in the reciprocal axes of the conventional cell.", "The remaining notes are on the crystal's structure and ground state.", "In our tests on oxides of divalent Mn or Ni, the gap in r²SCAN with a U was mostly too narrow, by up to 1.8 eV.", "r²SCAN+U+rVV10 can choose the wrong magnetic order, or give one to a crystal that really has none."], "caution": "Some of these results are doubtful; see the notes after them.", "structure": {"cell": {"a": 6.586, "b": 6.122, "c": 12.02, "beta": 112.05}, "sites": [["K", "4e", 0.2329, 0.1367, 0.3156], ["Ni", "2a", 0, 0, 0], ["H", "4e", 0.1917, 0.654, 0.3602], ["H", "4e", 0.2032, 0.696, 0.9736], ["H", "4e", 0.3074, 0.1873, 0.5703], ["H", "4e", 0.429, 0.0905, 0.108], ["C", "4e", 0.2563, 0.6442, 0.1723], ["O", "4e", 0.101, 0.7224, 0.4012], ["O", "4e", 0.1212, 0.6948, 0.6493], ["O", "4e", 0.301, 0.1568, 0.0454], ["O", "4e", 0.3179, 0.5499, 0.2751], ["O", "4e", 0.3298, 0.5757, 0.0927]], "relaxed_in": "r²SCAN+U+rVV10 (U = 2.4 eV on Ni)", "starting_structure": "a measured one from the Crystallography Open Database"}, "values": {"has_imaginary_modes": null, "highest_frequency_cm-1": 3458, "optical_frequencies_at_gamma_cm-1": [60, 61, 80, 80, 83, 88, 100, 105, 106, 108, 110, 117, 122, 123, 125, 135, 139, 143, 144, 147, 156, 158, 173, 181, 185, 186, 188, 196, 196, 196, 199, 213, 214, 216, 217, 224, 230, 237, 238, 238, 240, 257, 259, 268, 276, 276, 280, 291, 298, 309, 321, 331, 335, 345, 347, 348, 361, 383, 383, 389, 402, 402, 404, 667, 671, 674, 691, 700, 704, 706, 708, 712, 714, 722, 725, 786, 792, 799, 805, 835, 838, 840, 845, 846, 857, 871, 873, 947, 949, 949, 955, 1000, 1000, 1001, 1005, 1081, 1082, 1083, 1085, 1155, 1156, 1158, 1169, 1402, 1417, 1419, 1428, 1438, 1442, 1454, 1528, 1661, 1662, 1667, 1667, 1685, 1686, 1687, 1688, 2823, 2825, 2835, 2879, 3074, 3077, 3079, 3093, 3119, 3128, 3130, 3135, 3400, 3407, 3410, 3423], "highest_longitudinal_frequency_at_gamma_cm-1": 3458, "frequencies_at_zone_boundary_cm-1": {"q = (1/2, 0, 0)": [24, 42, 62, 66, 72, 74, 89, 90, 93, 101, 109, 110, 112, 120, 120, 123, 125, 134, 138, 138, 141, 146, 147, 150, 156, 160, 175, 185, 190, 194, 198, 198, 198, 200, 215, 215, 217, 219, 221, 229, 236, 238, 242, 252, 253, 258, 260, 275, 280, 285, 292, 293, 316, 316, 335, 336, 340, 342, 347, 361, 378, 383, 386, 400, 407, 410, 662, 674, 676, 694, 700, 702, 704, 712, 713, 714, 721, 728, 788, 801, 811, 812, 833, 835, 835, 841, 846, 854, 863, 864, 949, 951, 953, 959, 996, 1002, 1006, 1008, 1080, 1083, 1084, 1085, 1156, 1157, 1159, 1162, 1402, 1404, 1422, 1444, 1453, 1463, 1464, 1496, 1664, 1666, 1669, 1670, 1682, 1684, 1687, 1688, 2828, 2833, 2842, 2848, 3070, 3075, 3090, 3113, 3120, 3134, 3136, 3138, 3400, 3405, 3406, 3434], "q = (0, 0, 1/2)": [34, 34, 38, 38, 73, 73, 80, 80, 100, 100, 109, 109, 112, 112, 118, 118, 126, 126, 131, 131, 135, 135, 160, 160, 167, 167, 181, 181, 187, 187, 195, 195, 205, 205, 210, 210, 221, 221, 223, 223, 237, 237, 248, 248, 254, 254, 278, 278, 281, 281, 290, 290, 315, 315, 333, 333, 351, 351, 365, 365, 386, 386, 396, 396, 404, 404, 667, 667, 685, 685, 704, 704, 708, 708, 713, 713, 725, 725, 789, 789, 803, 803, 835, 835, 848, 848, 852, 852, 872, 872, 947, 947, 952, 952, 1000, 1000, 1008, 1008, 1082, 1082, 1084, 1084, 1156, 1156, 1170, 1170, 1410, 1410, 1430, 1430, 1440, 1440, 1530, 1530, 1662, 1662, 1667, 1667, 1686, 1686, 1689, 1689, 2829, 2829, 2880, 2880, 3078, 3078, 3095, 3095, 3124, 3124, 3134, 3134, 3404, 3404, 3430, 3430], "q = (0, 1/2, 0)": [47, 47, 61, 61, 82, 82, 92, 92, 93, 93, 102, 102, 114, 114, 119, 119, 126, 126, 132, 132, 137, 137, 154, 154, 158, 158, 168, 168, 179, 179, 196, 196, 206, 206, 209, 209, 226, 226, 230, 230, 235, 235, 244, 244, 252, 252, 268, 268, 287, 287, 299, 299, 315, 315, 337, 337, 345, 345, 353, 353, 390, 390, 396, 396, 401, 401, 673, 673, 682, 682, 702, 702, 712, 712, 714, 714, 724, 724, 790, 790, 799, 799, 838, 838, 844, 844, 857, 857, 867, 867, 948, 948, 955, 955, 1003, 1003, 1003, 1003, 1081, 1081, 1085, 1085, 1155, 1155, 1156, 1156, 1408, 1408, 1427, 1427, 1454, 1454, 1488, 1488, 1660, 1660, 1669, 1669, 1685, 1685, 1688, 1688, 2829, 2829, 2866, 2866, 3076, 3076, 3084, 3084, 3139, 3139, 3159, 3159, 3404, 3404, 3413, 3413], "q = (0, 1/2, 1/2)": [48, 48, 75, 75, 82, 82, 92, 92, 96, 96, 101, 101, 103, 103, 114, 114, 124, 124, 142, 142, 142, 142, 148, 148, 158, 158, 161, 161, 186, 186, 192, 192, 206, 206, 210, 210, 226, 226, 226, 226, 238, 238, 240, 240, 257, 257, 262, 262, 290, 290, 297, 297, 317, 317, 339, 339, 345, 345, 355, 355, 391, 391, 394, 394, 400, 400, 673, 673, 680, 680, 704, 704, 709, 709, 717, 717, 724, 724, 793, 793, 795, 795, 841, 841, 842, 842, 857, 857, 866, 866, 948, 948, 955, 955, 1003, 1003, 1004, 1004, 1082, 1082, 1084, 1084, 1155, 1155, 1156, 1156, 1413, 1413, 1423, 1423, 1456, 1456, 1488, 1488, 1660, 1660, 1669, 1669, 1685, 1685, 1688, 1688, 2838, 2838, 2859, 2859, 3075, 3075, 3084, 3084, 3138, 3138, 3159, 3159, 3407, 3407, 3412, 3412], "q = (1/2, 1/2, 0)": [48, 48, 70, 70, 81, 81, 85, 85, 103, 103, 106, 106, 112, 112, 122, 122, 132, 132, 134, 134, 141, 141, 159, 159, 162, 162, 173, 173, 174, 174, 192, 192, 203, 203, 214, 214, 224, 224, 229, 229, 232, 232, 242, 242, 246, 246, 269, 269, 290, 290, 291, 291, 316, 316, 335, 335, 340, 340, 351, 351, 384, 384, 394, 394, 409, 409, 667, 667, 684, 684, 702, 702, 711, 711, 713, 713, 729, 729, 797, 797, 812, 812, 830, 830, 835, 835, 851, 851, 860, 860, 950, 950, 959, 959, 998, 998, 1005, 1005, 1081, 1081, 1085, 1085, 1154, 1154, 1156, 1156, 1409, 1409, 1439, 1439, 1451, 1451, 1475, 1475, 1663, 1663, 1670, 1670, 1685, 1685, 1686, 1686, 2832, 2832, 2854, 2854, 3077, 3077, 3084, 3084, 3139, 3139, 3154, 3154, 3403, 3403, 3413, 3413], "q = (1/2, 0, 1/2)": [50, 50, 61, 61, 72, 72, 91, 91, 98, 98, 109, 109, 115, 115, 123, 123, 129, 129, 137, 137, 139, 139, 147, 147, 171, 171, 179, 179, 184, 184, 193, 193, 203, 203, 213, 213, 220, 220, 227, 227, 240, 240, 245, 245, 250, 250, 270, 270, 279, 279, 295, 295, 317, 317, 337, 337, 340, 340, 358, 358, 382, 382, 393, 393, 409, 409, 665, 665, 687, 687, 702, 702, 710, 710, 712, 712, 725, 725, 793, 793, 814, 814, 831, 831, 838, 838, 853, 853, 863, 863, 950, 950, 956, 956, 1000, 1000, 1007, 1007, 1083, 1083, 1084, 1084, 1156, 1156, 1161, 1161, 1402, 1402, 1444, 1444, 1451, 1451, 1478, 1478, 1665, 1665, 1669, 1669, 1683, 1683, 1687, 1687, 2830, 2830, 2846, 2846, 3070, 3070, 3109, 3109, 3126, 3126, 3135, 3135, 3401, 3401, 3420, 3420], "q = (1/2, 1/2, 1/2)": [60, 60, 71, 71, 79, 79, 96, 96, 96, 96, 104, 104, 109, 109, 124, 124, 134, 134, 140, 140, 141, 141, 149, 149, 155, 155, 163, 163, 185, 185, 195, 195, 206, 206, 209, 209, 225, 225, 228, 228, 235, 235, 235, 235, 254, 254, 268, 268, 290, 290, 291, 291, 315, 315, 334, 334, 343, 343, 352, 352, 385, 385, 393, 393, 409, 409, 668, 668, 684, 684, 705, 705, 706, 706, 714, 714, 730, 730, 797, 797, 812, 812, 829, 829, 836, 836, 851, 851, 860, 860, 950, 950, 958, 958, 1000, 1000, 1004, 1004, 1081, 1081, 1085, 1085, 1155, 1155, 1156, 1156, 1414, 1414, 1432, 1432, 1457, 1457, 1471, 1471, 1663, 1663, 1670, 1670, 1686, 1686, 1686, 1686, 2838, 2838, 2848, 2848, 3079, 3079, 3081, 3081, 3141, 3141, 3152, 3152, 3404, 3404, 3413, 3413]}, "dispersion_cm-1": {"(ζ, 0, 0)": {"ζ = 0": [0, 0, 0, 60, 61, 80, 82, 83, 88, 100, 105, 106, 108, 110, 117, 123, 124, "…", 3138, 3400, 3410, 3423, 3448], "ζ = 1/4*": [20, 25, 56, 59, 68, 77, 79, 92, 96, 100, 101, 106, 110, 110, 116, "…", 3136, 3400, 3406, 3415, 3442], "ζ = 1/2": [24, 42, 62, 66, 72, 74, 89, 90, 93, 101, 109, 110, 112, 120, 120, "…", 3138, 3400, 3405, 3406, 3434]}, "(0, ζ, 0)": {"ζ = 0": [0, 0, 0, 60, 61, 80, 80, 83, 88, 100, 105, 106, 108, 109, 117, 122, 123, "…", 3172, 3400, 3407, 3412, 3423], "ζ = 1/4*": [28, 37, 54, 65, 70, 71, 85, 87, 95, 99, 102, 104, 106, 110, 117, "…", 3168, 3401, 3407, 3411, 3419], "ζ = 1/2": [47, 47, 61, 61, 82, 82, 92, 92, 93, 93, 102, 102, 114, 114, 119, 119, 125, 125, 132, 132, 137, 137, 154, 154, 158, 158, 168, 168, 179, 179, "…", 3084, 3084, 3139, 3139, 3159, 3159, 3404, 3404, 3413, 3413]}, "(0, 0, ζ)": {"ζ = 0": [0, 0, 0, 60, 61, 80, 80, 83, 88, 100, 105, 106, 108, 117, 118, 123, 123, "…", 3136, 3400, 3410, 3423, 3441], "ζ = 1/4*": [15, 20, 35, 52, 58, 80, 83, 87, 89, 101, 103, 107, 109, 117, 119, "…", 3135, 3401, 3408, 3425, 3437], "ζ = 1/2": [34, 34, 38, 38, 73, 73, 81, 81, 100, 100, 109, 109, 112, 112, 117, 117, 126, 126, 131, 131, 135, 135, 160, 160, 167, 167, 181, 181, 187, 187, "…", 3095, 3095, 3124, 3124, 3134, 3134, 3404, 3404, 3430, 3430]}}, "density_of_states": {"bin_width_cm-1": 200, "percent_of_modes": [23, 23, 2, 10, 10, 8, 0, 6, 6, 0, 0, 0, 0, 0, 3, 6, 0, 3]}, "mean_frequency_cm-1": 898, "mean_frequency_by_element_cm-1": {"K": 131, "Ni": 216, "H": 1686, "C": 1000, "O": 469}, "debye_temperature_of_the_mean_frequency_K": 1723, "widest_gap_cm-1": 1132, "branch_groups": [{"branches": 52, "range_cm-1": [0, 300], "kinetic_energy_percent": {"O": 62, "K": 23}}, {"branches": 2, "range_cm-1": [308, 321], "kinetic_energy_percent": {"O": 66, "Ni": 28}}, {"branches": 12, "range_cm-1": [331, 410], "kinetic_energy_percent": {"O": 83}}, {"branches": 12, "range_cm-1": [662, 731], "kinetic_energy_percent": {"O": 60, "H": 35}}, {"branches": 4, "range_cm-1": [786, 817], "kinetic_energy_percent": {"H": 85}}, {"branches": 8, "range_cm-1": [829, 873], "kinetic_energy_percent": {"H": 54, "C": 33, "O": 12}}, {"branches": 4, "range_cm-1": [947, 959], "kinetic_energy_percent": {"H": 88}}, {"branches": 4, "range_cm-1": [996, 1019], "kinetic_energy_percent": {"H": 89, "O": 11}}, {"branches": 4, "range_cm-1": [1080, 1085], "kinetic_energy_percent": {"O": 89, "H": 11}}, {"branches": 4, "range_cm-1": [1154, 1172], "kinetic_energy_percent": {"H": 90}}, {"branches": 8, "range_cm-1": [1401, 1530], "kinetic_energy_percent": {"C": 71, "O": 26}}, {"branches": 4, "range_cm-1": [1660, 1670], "kinetic_energy_percent": {"H": 94}}, {"branches": 4, "range_cm-1": [1682, 1691], "kinetic_energy_percent": {"H": 93}}, {"branches": 4, "range_cm-1": [2823, 2910], "kinetic_energy_percent": {"H": 92}}, {"branches": 8, "range_cm-1": [3069, 3172], "kinetic_energy_percent": {"H": 94}}, {"branches": 4, "range_cm-1": [3400, 3458], "kinetic_energy_percent": {"H": 94}}], "zero_point_energy_meV_per_atom": 167.1, "vibrational_free_energy_meV_per_atom": {"50 K": 167, "100 K": 165, "200 K": 158, "298 K": 145, "600 K": 81, "1000 K": -46}, "vibrational_entropy_J_per_K_mol_atoms": {"50 K": 1.3, "100 K": 4.3, "200 K": 10.0, "298 K": 14.7, "600 K": 25.4, "1000 K": 35.3}, "isochoric_heat_capacity_J_per_K_mol_atoms": {"50 K": 2.6, "100 K": 6.3, "200 K": 10.3, "298 K": 12.9, "600 K": 17.8, "1000 K": 20.7}, "isochoric_specific_heat_at_298_K_J_per_g_K": 0.904, "mean_on_site_force_constant_N_per_m": {"K": 47, "Ni": 220, "H": 232, "C": 890, "O": 442}, "rms_displacement_along_one_axis_at_298_K_Å": null, "rms_displacement_along_one_axis_at_0_K_Å": null, "rms_displacement_by_axis_at_298_K_Å": null}, "ground_state": {"method": "r²SCAN+U+rVV10", "program": "dft", "energy_above_hull_meV_per_atom": 0, "magnetic_order": "ferromagnetic", "kind_of_order_is_decided_in_this_method": false}, "notes_on_the_results": {"notes": ["The zone's boundary is listed only where a wave doubles the cell. The softest mode there has 50% of its kinetic energy on O, 24% on K and 17% on Ni, and moves the atoms mostly along c.", "A mode at Γ or on the zone's boundary is too soft, beside the calculation's noise, to be sure of its frequency or that it's real, so the displacements are unsettled and may be far off, and the sums at 50 to 200 K are less sure than the rest.", "The forces are those of its calculated ferromagnetic order at 0 K.", "The remaining notes are on the crystal's structure and ground state.", "The magnetic order is undecided, since the lowest states are too close to rank with confidence."]}, "run_times": {"this_property": ["r²SCAN+U+rVV10 single point, 321 runs (spin-polarised): from 15 s (46 atoms, 32 k-points) to 4.2 min (92 atoms, 16 k-points) on 16 vCPUs, summing to 5.8 h.", "PBEsol+U single point, 2 runs (46 atoms, spin-polarised): 13 s (24 k-points) and 23 s (90 k-points) on 16 vCPUs (Intel Xeon).", "PBEsol+U relaxation (46 atoms, 24 k-points, spin-polarised, 8 steps): 31 s on 16 vCPUs (Intel Xeon).", "PBEsol+U single point with band energies, 2 runs (46 atoms, 90 k-points, spin-polarised): 55 s (bands at 20 k-points) and 83 s (bands at 76 k-points) on 16 vCPUs (Intel Xeon).", "PBEsol+U DFPT permittivity and Born charges with their ground state (46 atoms, 24 k-points, further k-points of its own for the field's response, spin-polarised): 2.1 min on 16 vCPUs (Intel Xeon).", "phonopy, phonon spectrum and thermal properties from given force constants (46 atoms): 17 s on 4 vCPUs (AMD EPYC).", "phonopy, phonon density of states from given force constants (46 atoms): 6 s on 4 vCPUs (AMD EPYC).", "phonopy, phonon dispersion from given force constants (46 atoms): 2 s on 4 vCPUs (AMD EPYC).", "Together these used 94 vCPU-hours."]}}